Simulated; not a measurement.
{"formula": "CaMg5Pd2", "space_group": "Immm", "property": "relaxed structure and formation energy", "method": {"name": "r²SCAN", "program": "dft", "known_error": "On alloys and other crystals with few anions or none in our tests, it missed measured formation enthalpies by 0.05 eV per atom and volumes by 1.5% on average. Its competing phases and elements may have used any of our builds. Put on one zero, their energies agreed within 0.13 meV per atom in nine of ten, but about one magnetic run in fifty ended in another state."}, "notes": ["A learned potential took the relaxation's first steps, and DFT finished it. No distortion of lower symmetry was looked for, except any that an order of spins or orbitals brings, so the crystal may be unstable against one.", "The hull is built from a list of measured and predicted phases of these elements, in the same method. Most of those were relaxed by a learned potential and then loosely by DFT, which in a few left the potential's cell as it was.", "In our tests the cohesive energies of 22 transition metals missed by 0.4 eV per atom on average, and a compound carries its elements' errors in proportion.", "The states at the Fermi level are averaged over about 0.1 eV.", "A label such as Mg1 counts that element's sites, in the structure's order.", "The formation energy is relative to fcc Ca, hcp Mg and fcc Pd (ferromagnetic in r²SCAN, unlike the real metal; the moments lower that metal by about 10 meV per Pd atom).", "Our list of phases has no other structure of this formula, so none was compared."], "values": {"formation_energy_eV_per_atom": -0.407, "energy_above_hull_meV_per_atom": 40, "cohesive_energy_eV_per_atom": 2.76, "band_gap_eV": 0.0, "states_at_fermi_level_per_eV_per_atom": 0.5, "unenhanced_sommerfeld_coefficient_mJ_per_K2_per_mol_of_atoms": 1.18, "density_g_per_cm3": 3.55, "volume_Å3_per_atom": 21.9, "magnetic_order": "none", "dimensions_of_bonding": 3, "is_polar": false, "nearest_neighbours_Å": {"Mg–Pd": 2.61, "Ca–Pd": 3.2}, "neighbours": {"Ca": "4 Pd at 3.20 Å and 12 Mg (4 at 3.68 and 8 at 3.74 Å)", "Mg1": "2 Pd at 2.61 Å (180° apart) and 8 Mg at 3.09 Å", "Mg2": "3 Pd (1 at 2.70 and 2 at 2.79 Å), 6 Mg at 2.94 to 3.29 Å and 3 Ca (1 at 3.68 and 2 at 3.74 Å)", "Pd": "7 Mg (1 at 2.61, 2 at 2.70 and 4 at 2.79 Å) and 2 Ca at 3.20 Å"}, "lowest_mixture_of_other_formulas": [{"formula": "CaMg2Pd", "space_group": "Cmcm", "share_of_atoms": 0.5, "formation_energy_eV_per_atom": -0.476, "structure_is_by_analogy": true}, {"formula": "Mg5Pd2", "space_group": "P6_3/mmc", "share_of_atoms": 0.257, "formation_energy_eV_per_atom": -0.468, "structure_is_from": "the Materials Project"}, {"formula": "Mg26Pd7", "space_group": "Fm-3", "share_of_atoms": 0.243, "formation_energy_eV_per_atom": -0.366, "structure_is_by_analogy": true}], "energy_above_that_mixture_meV_per_atom": 40}, "structure": {"cell": {"a": 4.265, "b": 8.214, "c": 10.001}, "sites": [["Ca", "2a", 0, 0, 0], ["Mg", "2d", 0.5, 0, 0.5], ["Mg", "8l", 0, 0.1837, 0.3355], ["Pd", "4j", 0.5, 0, 0.2385]], "relaxed_in": "r²SCAN", "before_relaxation": {"source": "a calculated one from the Alexandria database", "space_group": "Immm", "cell": {"a": 4.127, "b": 8.347, "c": 10.301}, "sites": [["Ca", "2a", 0, 0, 0], ["Mg", "2d", 0.5, 0, 0.5], ["Mg", "8l", 0, 0.1869, 0.3398], ["Pd", "4j", 0.5, 0, 0.2401]]}}, "notes_on_the_results": {"notes": ["The relaxed crystal is itself among the listed phases, one from Alexandria.", "No moments survive from a start with parallel spins."]}, "run_times": {"relaxation_and_ground_state": ["The learned potential PET-MAD, first guess at the structure, which DFT may not use (8 atoms): 15 s on 4 vCPUs (Intel Xeon).", "r²SCAN single point, 4 runs (8 atoms): from 7 s (192 k-points, light settings) to 17 s (72 k-points, spin-polarised) on 4 vCPUs (AMD EPYC), summing to 49 s.", "r²SCAN relaxation (8 atoms, 288 k-points, 5 steps): 6 s on 16 vCPUs (AMD EPYC).", "r²SCAN single point with band energies (8 atoms, 288 k-points, bands at 210 k-points): 10 s on 16 vCPUs (AMD EPYC).", "Together these used 8.5 vCPU-minutes."]}}